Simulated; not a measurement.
{"material": "amorphous SiO₂/largely crystalline HfO₂ with an oxide layer of 75% Ti and 25% V", "family": "dipole layers between amorphous silica and largely crystalline hafnia", "design": {"dopant": "V", "codopant": "Ti", "share": 75}, "added_cations_1e14_per_cm2": {"Ti": 5.44, "V": 1.81}, "method": "Learned potentials made this structure. NEP89 quenched the two films, and PET-MAD relaxed them, and then, with every mass set to 25 u, melted the middle of the stack at 5000 K, held it at 3200 K for 4.5 ps, cooled it to 1400 K in 9 ps and then to 100 K, and relaxed it. r²SCAN at 500 eV (PAW, Γ point, dipole correction) then relaxed it for up to 12 steps, towards 0.12 eV/Å. Atoms tagged 0 stayed where the potentials put them, and those tagged 2 moved as one body. The undoped stacks' and crystalline oxides' values were calculated beforehand in the DFT code, with the same PAW files. A threshold shift is the vacuum step of a blank, which is the same stack with a layer of HfO₂, less this stack's.", "check_against_measurements": "This method missed its check: for six elements, differences between mean shifts were 0.32 V off, where 0.25 was allowed and predicting no change gives 0.44. That supports a large change's direction, and not its size. The other quantities are unchecked. Measured with Ti alone, in other stacks: about +0.25 V for 1 nm of its oxide (Maeng et al., Applied Physics Letters 96, 082905, 2010). No measured shift was compared for V.", "limits": "There is no silicon channel, gate metal or fixed charge, and the layer was put at the interface by hand. The potentials have no explicit long-range electrostatics. PET-MAD's energies favour large dipoles more than r²SCAN's do, so it probably exaggerates differences between layers. The slab's free faces can set its gap. The melt's height is fixed by an assumed volume for each oxide, which the added thickness mostly repeats.", "note": "This is one small glass. Its step scatters from glass to glass by 0.6 to 1.2 V, depending on the layer, so only the mean of many is a prediction. A state's shares are as the DFT code divides it among the atoms, and another division would give other shares.", "zero_of_the_shifts": "The blank only adds HfO₂ to HfO₂, which should shift nothing, yet its vacuum step lies 0.26 ± 0.05 V from that of the stack with no layer, for an unknown cause. So the zero of these shifts is unsure by about that much, and those from the blank were mostly more negative than the measured ones. This layer's mean shift is negative from the blank and positive from the stack with no layer, so the calculation doesn't show which way it moves a threshold.", "threshold_shift_of_all_cells_V": {"mean": -0.18, "standard_error": 0.066, "cells": 126, "mean_from_the_stack_with_no_layer": 0.095}, "r2SCAN": {"vacuum_step_hafnia_less_silica_eV": -1.648, "slab_gap_eV": 3.058, "highest_filled_state_shares": {"Si": 0.01, "O": 0.95, "Hf": 0.01, "V": 0.0, "Ti": 0.02}, "lowest_empty_state_shares": {"Si": 0.01, "O": 0.25, "Hf": 0.01, "V": 0.53, "Ti": 0.2}, "threshold_shift_V": 0.407, "largest_force_left_eV_per_angstrom": 0.111, "dopants": {"Ti": {"effective_coordination_number": 4.52, "oxygen_bond_angstrom": 1.864, "share_of_its_oxygens_on_Si": 0.38, "share_of_its_oxygens_on_Hf": 0.5}, "V": {"effective_coordination_number": 3.89, "oxygen_bond_angstrom": 1.709, "share_of_its_oxygens_on_Si": 0.25, "share_of_its_oxygens_on_Hf": 0.5}}, "Si_O_Si_bridges": 42, "oxygens_on_one_Si": 12, "O_O_bonds": 0}, "structure_from_the_learned_potentials": {"cell_angstrom": [10.5, 10.5, 29.0], "elements": "Si Si O O O O Si Si O Si Si Si O O Si O O O O O Si Si Si O Si Si O O Si Si O Si O O O O O Si Si O O O O O O O O O O O Si O Si O O O Si O O O Si O O O O O O O O Si Si O O O O O Hf Hf Hf O O O Hf O O O O O Hf O Hf O Hf O O O O Hf O O Hf O Hf Hf Hf O O Hf Hf O Hf O O O O O Hf O O O O O Hf Hf Hf O Hf O Hf O O O O O O Hf O O O O O Hf O Hf V O O O O O O O O O Ti Ti O O Ti O V Ti O O O O Ti O Ti", "tags": "1110111010001000001010101001111100010000111001100100101001011110011001011121111112121222212121211222122211121122221211122121211222111122222211211111111111111111111111111", "positions_angstrom": [[0.04, 2.937, 14.669], [8.232, 0.943, 9.196], [2.078, 5.752, 9.563], [2.651, 1.291, 7.188], [3.9, 3.195, 15.896], [9.436, 6.482, 14.77], [3.954, 8.236, 12.138], [8.625, 1.405, 6.079], [0.127, 8.552, 11.366], [2.862, 2.906, 7.119], [1.826, 6.92, 8.471], [10.411, 3.842, 6.029], [5.342, 7.736, 11.518], [6.499, 3.457, 7.352], [7.624, 4.631, 7.396], [4.256, 3.054, 6.197], [7.015, 5.874, 6.572], [8.949, 10.359, 5.656], [4.276, 8.764, 13.669], [7.37, 8.236, 5.53], [0.095, 10.174, 11.05], [3.783, 0.12, 7.226], [2.594, 4.26, 9.979], [3.461, 9.398, 6.194], [6.942, 7.919, 11.732], [7.291, 8.768, 8.737], [8.755, 1.414, 7.722], [7.566, 6.531, 12.323], [0.179, 4.134, 11.751], [7.894, 3.876, 10.202], [1.411, 0.132, 10.172], [4.218, 4.193, 12.705], [2.096, 7.242, 5.325], [6.136, 8.044, 7.846], [7.091, 1.838, 5.592], [0.106, 3.224, 13.088], [9.135, 4.276, 6.942], [0.604, 6.722, 5.813], [6.324, 7.329, 6.383], [3.176, 3.6, 8.577], [6.482, 2.569, 16.22], [0.145, 0.239, 12.578], [7.674, 2.31, 9.848], [7.843, 4.937, 8.96], [9.776, 2.42, 5.447], [7.515, 8.135, 10.216], [1.726, 8.329, 9.239], [1.421, 3.504, 6.612], [3.222, 7.095, 7.648], [9.292, 4.036, 10.959], [3.409, 7.758, 6.17], [8.639, 8.682, 7.777], [6.782, 5.149, 12.577], [4.869, 7.239, 5.661], [2.743, 7.181, 12.204], [10.0, 7.893, 5.548], [8.78, 8.806, 6.129], [3.418, 9.412, 11.17], [7.026, 10.352, 8.984], [6.716, 4.291, 11.207], [2.75, 4.206, 15.316], [5.076, 2.88, 13.221], [1.299, 3.578, 10.697], [5.224, 0.85, 7.001], [3.758, 9.966, 8.687], [7.405, 4.184, 13.735], [3.729, 4.186, 11.149], [0.204, 5.249, 5.192], [0.657, 6.54, 7.43], [2.603, 9.596, 9.786], [5.748, 2.313, 6.48], [9.335, 0.25, 10.182], [1.242, 7.806, 17.99], [5.231, 5.445, 12.953], [7.832, 2.511, 23.803], [0.814, 3.968, 18.258], [7.235, 5.849, 18.435], [4.615, 4.28, 19.713], [4.874, 7.822, 19.694], [7.201, 9.034, 12.875], [7.011, 9.546, 16.129], [2.582, 6.016, 23.796], [10.134, 7.838, 19.531], [10.274, 2.514, 23.745], [1.384, 3.358, 15.434], [7.834, 6.01, 23.798], [2.576, 9.515, 23.8], [10.228, 7.767, 21.789], [8.979, 7.763, 23.375], [0.859, 9.71, 16.303], [6.392, 9.511, 22.275], [3.174, 4.032, 18.332], [8.98, 0.76, 23.377], [3.611, 6.298, 19.238], [7.505, 4.258, 21.986], [4.876, 0.674, 15.156], [10.351, 5.992, 17.012], [3.726, 0.762, 23.376], [4.978, 0.761, 21.791], [7.507, 0.759, 21.989], [10.427, 7.952, 16.093], [4.978, 7.76, 21.788], [3.726, 7.764, 23.372], [3.728, 4.263, 23.377], [9.907, 0.746, 19.675], [2.358, 0.133, 14.324], [0.842, 5.999, 20.02], [1.142, 6.016, 22.269], [7.46, 9.527, 18.146], [6.103, 9.62, 20.074], [6.392, 6.01, 22.274], [7.506, 7.762, 21.987], [4.978, 4.262, 21.792], [10.229, 0.762, 21.79], [8.839, 9.45, 19.826], [10.275, 6.015, 23.742], [1.939, 5.716, 18.082], [8.522, 4.177, 18.123], [3.637, 9.428, 19.308], [2.256, 7.766, 21.981], [2.257, 0.766, 21.984], [0.896, 9.528, 19.973], [6.391, 2.508, 22.276], [7.363, 2.513, 18.445], [1.14, 9.516, 22.27], [6.084, 2.468, 20.11], [4.685, 0.742, 19.672], [10.27, 9.516, 23.745], [1.143, 2.514, 22.272], [2.581, 2.515, 23.801], [0.849, 2.534, 20.239], [6.006, 5.971, 20.181], [3.502, 2.422, 20.106], [6.303, 7.725, 18.28], [5.017, 9.511, 23.743], [8.979, 4.26, 23.373], [5.023, 2.511, 23.749], [5.025, 6.015, 23.748], [7.827, 9.512, 23.808], [2.257, 4.264, 21.986], [8.816, 6.179, 19.666], [9.921, 4.288, 19.667], [10.229, 4.26, 21.787], [2.01, 9.813, 17.989], [3.716, 9.872, 14.899], [2.978, 4.427, 13.723], [0.939, 8.141, 14.166], [0.399, 5.668, 12.221], [7.537, 5.897, 16.424], [7.488, 1.162, 13.992], [5.897, 0.893, 18.054], [3.372, 1.188, 17.894], [10.319, 1.38, 14.976], [2.584, 5.564, 16.176], [2.072, 2.54, 18.804], [6.566, 2.654, 14.309], [0.912, 1.011, 18.301], [8.497, 0.821, 18.106], [0.947, 7.363, 12.512], [9.324, 3.712, 15.425], [9.087, 5.372, 15.944], [7.612, 9.88, 14.483], [3.419, 9.238, 16.42], [9.075, 8.27, 17.654], [8.821, 2.512, 19.951], [9.318, 9.334, 14.827], [0.42, 10.329, 14.346], [5.977, 4.227, 18.28], [4.797, 1.792, 16.582]]}, "structure_after_r2SCAN": {"cell_angstrom": [10.5, 10.5, 29.0], "elements": "Si Si O O O O Si Si O Si Si Si O O Si O O O O O Si Si Si O Si Si O O Si Si O Si O O O O O Si Si O O O O O O O O O O O Si O Si O O O Si O O O Si O O O O O O O O Si Si O O O O O Hf Hf Hf O O O Hf O O O O O Hf O Hf O Hf O O O O Hf O O Hf O Hf Hf Hf O O Hf Hf O Hf O O O O O Hf O O O O O Hf Hf Hf O Hf O Hf O O O O O O Hf O O O O O Hf O Hf V O O O O O O O O O Ti Ti O O Ti O V Ti O O O O Ti O Ti", "tags": "1110111010001000001010101001111100010000111001100100101001011110011001011121111112121222212121211222122211121122221211122121211222111122222211211111111111111111111111111", "positions_angstrom": [[-0.073, 3.002, 14.579], [8.161, 0.994, 9.168], [2.04, 5.755, 9.55], [2.651, 1.291, 7.188], [3.772, 3.444, 15.72], [9.192, 6.55, 14.466], [3.851, 8.241, 12.041], [8.625, 1.405, 6.079], [0.049, 8.65, 11.224], [2.862, 2.906, 7.119], [1.826, 6.92, 8.471], [10.411, 3.842, 6.029], [5.208, 7.752, 11.332], [6.499, 3.457, 7.352], [7.624, 4.631, 7.396], [4.256, 3.054, 6.197], [7.015, 5.874, 6.572], [8.949, 10.359, 5.656], [4.195, 8.711, 13.584], [7.37, 8.236, 5.53], [0.061, 10.265, 10.916], [3.783, 0.12, 7.226], [2.538, 4.263, 9.931], [3.461, 9.398, 6.194], [6.791, 7.976, 11.616], [7.291, 8.768, 8.737], [8.755, 1.414, 7.722], [7.408, 6.649, 12.314], [0.102, 4.151, 11.65], [7.799, 3.872, 10.184], [1.373, 0.192, 10.03], [4.081, 4.276, 12.629], [2.096, 7.242, 5.325], [6.136, 8.044, 7.846], [7.091, 1.838, 5.592], [0.098, 3.309, 13.022], [9.135, 4.276, 6.942], [0.604, 6.722, 5.813], [6.324, 7.329, 6.383], [3.176, 3.6, 8.577], [6.265, 2.633, 16.004], [0.076, 0.382, 12.411], [7.505, 2.328, 9.797], [7.843, 4.937, 8.96], [9.776, 2.42, 5.447], [7.514, 8.101, 10.178], [1.72, 8.334, 9.225], [1.421, 3.504, 6.612], [3.222, 7.095, 7.648], [9.195, 3.912, 10.945], [3.409, 7.758, 6.17], [8.639, 8.682, 7.777], [6.637, 5.264, 12.522], [4.869, 7.239, 5.661], [2.633, 7.191, 12.078], [10.0, 7.893, 5.548], [8.78, 8.806, 6.129], [3.308, 9.487, 11.173], [7.026, 10.352, 8.984], [6.64, 4.369, 11.179], [2.547, 4.358, 15.155], [4.947, 2.976, 13.14], [1.232, 3.584, 10.619], [5.224, 0.85, 7.001], [3.758, 9.966, 8.687], [7.277, 4.365, 13.717], [3.681, 4.209, 11.07], [0.204, 5.249, 5.192], [0.657, 6.54, 7.43], [2.566, 9.628, 9.743], [5.748, 2.313, 6.48], [9.29, 0.354, 10.124], [0.875, 7.917, 17.714], [5.078, 5.537, 12.879], [7.388, 2.656, 23.46], [0.414, 4.097, 17.957], [6.835, 5.987, 18.069], [4.23, 4.423, 19.374], [4.496, 7.957, 19.353], [6.973, 9.197, 12.642], [6.713, 9.701, 15.815], [2.138, 6.161, 23.453], [9.722, 7.968, 19.202], [9.829, 2.659, 23.403], [1.267, 3.391, 15.373], [7.39, 6.155, 23.455], [2.131, 9.66, 23.457], [9.783, 7.912, 21.446], [8.534, 7.908, 23.032], [0.614, 9.762, 16.023], [5.947, 9.656, 21.932], [2.772, 4.177, 18.027], [8.535, 0.905, 23.035], [3.216, 6.437, 18.941], [7.06, 4.403, 21.643], [4.591, 0.771, 14.923], [9.962, 6.102, 16.753], [3.281, 0.907, 23.033], [4.534, 0.906, 21.448], [7.063, 0.904, 21.646], [10.147, 8.011, 15.803], [4.534, 7.905, 21.446], [3.282, 7.909, 23.03], [3.284, 4.408, 23.034], [9.522, 0.886, 19.335], [2.186, 0.049, 14.07], [0.422, 6.131, 19.704], [0.698, 6.161, 21.926], [7.106, 9.652, 17.821], [5.699, 9.75, 19.754], [5.948, 6.155, 21.931], [7.062, 7.907, 21.644], [4.534, 4.406, 21.45], [9.785, 0.907, 21.447], [8.439, 9.581, 19.502], [9.83, 6.16, 23.4], [1.55, 5.849, 17.811], [8.121, 4.32, 17.804], [3.242, 9.568, 19.049], [1.812, 7.911, 21.638], [1.813, 0.91, 21.641], [0.489, 9.667, 19.649], [5.947, 2.653, 21.933], [6.99, 2.643, 18.132], [0.695, 9.661, 21.927], [5.658, 2.617, 19.774], [4.291, 0.876, 19.352], [9.826, 9.661, 23.402], [0.698, 2.659, 21.929], [2.136, 2.66, 23.458], [0.427, 2.654, 19.894], [5.608, 6.116, 19.833], [3.077, 2.543, 19.771], [5.928, 7.871, 17.934], [4.572, 9.656, 23.4], [8.535, 4.404, 23.03], [4.578, 2.656, 23.406], [4.58, 6.16, 23.406], [7.383, 9.656, 23.465], [1.812, 4.409, 21.643], [8.399, 6.33, 19.318], [9.508, 4.432, 19.336], [9.784, 4.405, 21.444], [1.656, 9.922, 17.732], [3.541, 9.864, 14.724], [2.783, 4.523, 13.56], [0.732, 8.161, 13.967], [0.244, 5.72, 12.017], [7.208, 6.036, 16.076], [7.39, 1.308, 13.739], [5.539, 1.002, 17.761], [3.02, 1.316, 17.554], [10.17, 1.448, 14.853], [2.246, 5.755, 15.91], [1.675, 2.668, 18.47], [6.462, 2.772, 14.158], [0.549, 1.123, 17.974], [8.131, 0.956, 17.788], [0.83, 7.404, 12.325], [9.184, 3.778, 15.275], [8.755, 5.457, 15.625], [7.418, 10.033, 14.216], [3.18, 9.279, 16.247], [8.738, 8.418, 17.32], [8.42, 2.65, 19.631], [9.101, 9.42, 14.547], [0.232, 10.41, 14.158], [5.582, 4.37, 17.94], [4.483, 1.904, 16.317]]}, "run_times": ["melt and quench of 2 cells with the learned potential PET-MAD, 64 runs (169 atoms): 1,965 to 6,290 s each on 4 vCPUs (AMD EPYC, Intel Xeon).", "r²SCAN relaxation, 128 runs (169 atoms): 113 to 1,026 s each on 16 vCPUs (AMD EPYC, Intel Xeon).", "HSE06 single point, 4 runs (169 atoms): 698 to 1,092 s each on 16 vCPUs (AMD EPYC, Intel Xeon)."]}